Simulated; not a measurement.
{"formula": "TiTaWRh", "space_group": "P4mm", "property": "orbital make-up of the electronic states", "method": {"name": "r²SCAN, with Löwdin's projections of the states", "program": "our DFT code", "known_error": "In our tests on 61 crystals, our DFT code and VASP agreed within 0.05 eV on a centre and 1 point on a share nine times in ten, but another choice of orbitals often changes a share by 10 to 60% of itself, and typically moves a centre by 0.1 eV, or by 0.3 for an early metal's d and 0.7 for a metal's p."}, "notes": ["Our DFT code projects the states on free atoms' orbitals, made orthogonal by Löwdin's method, and our own script averages over energy, so counts and shares are approximate.", "A shell's centre is the mean energy of the middle 80% of its filled states, over all its element's atoms, and its marks are the means around their 10% and 90% points. Its count includes its share of the bonds, so a formally empty shell has one too.", "Energies are from the Fermi level, and states are counted down to −12 eV, or −17 for Ti 3d, Ta 5d and W 5d. A shell may have gaps between its marks, so its centre is a mean and needn't be a level. Weight in a distant band can pull a mark far out, and the centre too.", "Densities of states are of both spins, and are converged to about 5%, except beside narrow peaks and in dips. Those at the Fermi level are averaged over about 0.1 eV, so beside a steep edge they take in its tail.", "The rest of the states lies in shells that aren't named, such as most elements' outer s, or in no orbital, as between the atoms. Most metals' empty p shells aren't projected on, so their neighbours' counts and shares take in part of that weight.", "These states are calculated without spin–orbit coupling, which would split Ta 5d and W 5d."], "structure": {"cell": {"a": 3.171, "c": 6.301}, "sites": [["Ti", "1a", 0, 0, 0], ["Ta", "1a", 0, 0, 0.4931], ["W", "1b", 0.5, 0.5, 0.2443], ["Rh", "1b", 0.5, 0.5, 0.7496]], "relaxed_in": "r²SCAN", "starting_structure": "a calculated one from the Alexandria database"}, "values": {"filled_shells": {"Ti 3d": {"electrons_per_atom": 2.8, "centre_eV": -2.07, "lower_mark_eV": -4.3, "upper_mark_eV": -0.6}, "Ta 5d": {"electrons_per_atom": 3.9, "centre_eV": -2.93, "lower_mark_eV": -5.0, "upper_mark_eV": -0.8}, "W 5d": {"electrons_per_atom": 5.1, "centre_eV": -2.2, "lower_mark_eV": -4.4, "upper_mark_eV": -0.6}, "Rh 4d": {"electrons_per_atom": 8.3, "centre_eV": -3.4, "lower_mark_eV": -4.8, "upper_mark_eV": -1.6}}, "states_at_the_fermi_level_per_eV_per_atom": 0.57, "mean_states_per_eV_per_atom_in_ranges_from_the_fermi_level": {"−1.5 to 0 eV": 0.89, "−0.3 to 0 eV": 0.61, "0 to 0.3 eV": 0.56, "0 to 1.5 eV": 0.86}, "shares_at_the_fermi_level_percent": {"W 5d": 33, "Ti 3d": 19, "Rh 4d": 19, "Ta 5d": 18, "the rest": 11}, "states_at_the_fermi_level_per_eV_per_atom_of_its_element": {"Ti 3d": 0.44, "Ta 5d": 0.41, "W 5d": 0.76, "Rh 4d": 0.44}}, "ground_state": {"method": "r²SCAN", "program": "our DFT code", "energy_above_hull_meV_per_atom": 56, "magnetic_order": "none"}, "notes_on_the_results": {"notes": ["Within 1.5 eV of the Fermi level the density of states, per eV and atom and averaged over about 0.1 eV, is highest (1.36) at −1.25 eV. Within 1.5 eV of the Fermi level it is lowest (0.52) at +0.05 eV."]}, "run_times": {"this_property": ["Our DFT code, r²SCAN single point with density of states (4 atoms, 726 k-points, 4,851-point k-mesh for the density of states): 35 s on 4 vCPUs (AMD EPYC)."]}}